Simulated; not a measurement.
{"formula": "AgGaGeS4", "space_group": "I-4", "property": "infrared spectrum", "method": {"name": "r²SCAN, from the harmonic vibrations at Γ and the Born charges", "program": "dft", "known_error": "In our tests of r²SCAN on 200 measured infrared and Raman lines of 41 crystals, half of the frequencies were within 1.6% and nine in ten within 7%, soft ones worst, but no intensity was compared with a measurement."}, "notes": ["By symmetry, the optical modes are 3A, seen in Raman spectra alone; and 5B + 5E, seen in both Raman and infrared spectra.", "Only a few kinds of bond are examined in naming a mode's motion, so it may also stretch others.", "The lines are at their harmonic, transverse frequencies. Stability away from Γ wasn't calculated. Intensities are areas, averaged over directions and for a mole of the formula as it's written. A relative one has the largest as 100, and is null where symmetry forbids the line. Brackets give the direction of the field that is absorbed. Only the main shares of the kinetic energy are given.", "The remaining notes are on the crystal's structure and ground state.", "r²SCAN puts Cu's and Ag's filled d levels too high, so such a compound's gap is typically 0.6 to 1.1 eV too narrow, and can close."], "caution": "The crystal's structure or ground state is in some doubt; see the notes after the results.", "values": {"infrared_active_lines": 10, "strongest_line_cm-1": 333, "its_intensity_km_per_mol": 844, "total_intensity_km_per_mol": 1972, "highest_polar_longitudinal_frequency_cm-1": 411, "lines": [{"frequency_cm-1": 59, "symmetry": "E (⊥ c)", "relative_intensity": 2, "raman_active": true, "kinetic_energy": "Ag 54%, S 29%"}, {"frequency_cm-1": 70, "symmetry": "B (∥ c)", "relative_intensity": 0, "raman_active": true, "kinetic_energy": "Ag 64%, Ga 21%"}, {"frequency_cm-1": 135, "symmetry": "E (⊥ c)", "relative_intensity": 4, "raman_active": true, "kinetic_energy": "Ga 43%, S 33%, Ge 20%"}, {"frequency_cm-1": 178, "symmetry": "B (∥ c)", "relative_intensity": 14, "raman_active": true, "kinetic_energy": "S 59%, Ge 40%"}, {"frequency_cm-1": 199, "symmetry": "A", "relative_intensity": null, "raman_active": true, "kinetic_energy": "S 100%"}, {"frequency_cm-1": 200, "symmetry": "E (⊥ c)", "relative_intensity": 7, "raman_active": true, "kinetic_energy": "S 67%"}, {"frequency_cm-1": 201, "symmetry": "B (∥ c)", "relative_intensity": 11, "raman_active": true, "kinetic_energy": "Ga 42%, S 38%"}, {"frequency_cm-1": 291, "symmetry": "A", "relative_intensity": null, "raman_active": true, "kinetic_energy": "S 100%"}, {"frequency_cm-1": 333, "symmetry": "E (⊥ c)", "relative_intensity": 100, "raman_active": true, "kinetic_energy": "S 64%, Ga 26%", "motion": "stretches Ga–S"}, {"frequency_cm-1": 346, "symmetry": "B (∥ c)", "relative_intensity": 2, "raman_active": true, "kinetic_energy": "S 79%"}, {"frequency_cm-1": 364, "symmetry": "B (∥ c)", "relative_intensity": 56, "raman_active": true, "kinetic_energy": "S 82%", "motion": "stretches Ga–S and Ge–S"}, {"frequency_cm-1": 370, "symmetry": "A", "relative_intensity": null, "raman_active": true, "kinetic_energy": "S 100%", "motion": "stretches Ge–S and Ga–S"}, {"frequency_cm-1": 391, "symmetry": "E (⊥ c)", "relative_intensity": 39, "raman_active": true, "kinetic_energy": "S 72%, Ge 27%", "motion": "stretches Ge–S"}]}, "structure": {"cell": {"a": 5.737, "c": 9.675}, "sites": [["Ag", "2a", 0, 0, 0], ["Ga", "2b", 0, 0, 0.5], ["Ge", "2c", 0, 0.5, 0.25], ["S", "8g", 0.2187, 0.2435, 0.3646]], "relaxed_in": "r²SCAN", "starting_structure": "a calculated one from the Alexandria database"}, "ground_state": {"method": "r²SCAN", "program": "dft", "energy_above_hull_meV_per_atom": 0, "magnetic_order": "none"}, "notes_on_the_results": {"notes": ["The Born charges, as means over directions and each element's atoms, are 0.99 for Ag, 2.79 for Ga, 2.99 for Ge and −1.69 for S. A line's dipole needn't follow from the mean Born charges, since their principal values run from −2.67 to −0.98 for S.", "The remaining notes are on the crystal's structure and ground state.", "Learned potentials relaxed some other structures of this formula and put them higher, and DFT didn't calculate them, so one may still be lower."]}, "run_times": {"this_property": ["r²SCAN DFPT Γ-point phonons, permittivity and Born charges with their ground state (7 atoms, 5×5×5 k-mesh, further k-points of its own for the field's response): 24 s on 16 vCPUs (AMD EPYC)."]}}